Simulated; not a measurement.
{"fragment": "Si3H8", "formula": "Si3H8", "covered_by": "Si*, 12 in the cell, or 9.6 a nm²", "face": "tetragonal WSi₂(112)", "about": "Part of a network of reactions for the thermal atomic layer deposition of WSi2 on itself. The slab was cut from the crystal at rev-vdW-DF2's lattice (a = 3.226, c = 7.858 Å), and is 8.4 Å thick, with its lowest 57% of atoms held and Si outermost. In rev-vdW-DF2 it had the lowest surface energy of 19 endings of 9 low-index faces that aren't polar, each in its smallest cell, at chemical potentials midway between those of the film's equilibria with its two neighbouring solids. In rev-vdW-DF2's tests of this slab with Cl, CO and an adatom, a finer k-mesh than the energies' moved an energy of adsorption by up to 0.005 eV (0.3%), a wider cell (where the site was the same) by 0.04 eV (2.4%), and more held layers by 0.09 eV (5.5%), where the percentages are of those energies' mean size. Its outer atoms shift off their symmetric places, in patterns that lie within 0.02 eV a cell of one another. The film is taken to be this form of the crystal, though it may grow in another, or be amorphous.", "method": "Plane-wave PAW DFT in our DFT code. rev-vdW-DF2 made the structures and vibrations, from starts that learned potentials proposed, and r²SCAN+rVV10, optB88-vdW and RPBE are single points on those structures. optB88-vdW is close kin to rev-vdW-DF2, so their agreement shows little. RPBE has no dispersion, so it binds large fragments too weakly, to the slab and to each other. A star marks what is adsorbed. Energies are electronic, with no zero-point energy unless they say so. PET-MAD ran with D3 dispersion. The slab is W24Si60, with its lowest 48 atoms held, in a cell of 1.24 nm² by 27.5 Å, with a dipole correction. Its k-mesh is 2×2 shifted for structures and 3×3 for energies, which are extrapolated from a Gaussian smearing of 0.2 eV. Each energy had a search for lower electronic states. rev-vdW-DF2's also tested for a magnet, and the other methods have spin only where it found one. In a bond or a structure the slab's atoms are marked (s) and the layer's (l), and z is from the slab's highest atom under the layer alone. Atoms count as bonded within 1.22 times the sum of their covalent radii plus 0.1 Å, and hollows of different stacking aren't told apart. Wavenumbers are with the slab held still, so by the reduced mass the stretch of a bond to one of its atoms is too low, by up to about half where that atom is much the lighter. The layer is held still too, so the stretch of a heavy atom's bond to one of its light atoms can be several times too low. The layer serves as the surface. Its atoms stay near their places in the lowest arrangement found in which all touch the slab, and none of the slab's moves by over about 1.8 Å. Each energy is taken against that layer alone. Whatever the equation names is added to the whole layer. Whether such a layer would form, or last at a process's temperature, isn't tested here.", "the_layer_alone_in_rev-vdW-DF2": {"copies_by_their_bonds": {"Si to 1 Si": 4, "Si to 2 Si and 1 W": 3, "Si to 2 Si": 2, "Si to 3 Si and 1 W": 2, "Si to 1 Si and 1 W": 1}, "contacts_of_bonding_length_between_copies": {"Si–Si": 17}, "it_rebuilds_the_face": "It moves atoms of the slab by up to about 0.8 Å."}, "known_errors": ["Against 9 binding energies of H, O and small molecules on Ru, Rh and Ir, derived from measurements, the mean absolute error was 0.33 eV (29% of the mean size) in rev-vdW-DF2, 0.49 (43%) in r²SCAN+rVV10, 0.33 (29%) in optB88-vdW and 0.29 (25%) in RPBE. In rev-vdW-DF2, all of them were too strong. RPBE's error is mostly that of NH₃ and two alkanes, which it binds too weakly or not at all. In rev-vdW-DF2, 7 differences between them of over 0.2 eV (0.61 on average) were 25% off, and 100% had the right sign. So rev-vdW-DF2 missed our pass mark (0.2 eV and 25%, with differences under 50% off and 85% right in sign). Trends between faces are barely tested. No measured case had a halogen, a precursor or a large ligand, or was on Mo or a compound.", "That check is of clean faces. Among spectators only two values were checked, water's binding among O on Ru and CO's barrier to burning among O on Rh (with 0.44 of a layer, against the measured 0.5), and the mean absolute error was 0.18 eV (20% of the mean size) in rev-vdW-DF2, 0.33 (37%) in r²SCAN+rVV10, 0.18 (21%) in optB88-vdW and 0.27 (30%) in RPBE. These are too few for a pass.", "A lower arrangement may exist. A fragment that is no step's reactant has seldom had such a start.", "Of 161 random states and tops on covered faces, a search twice as long from another seed found one lower by over 0.1 eV for 29 (18%), by 1.12 eV at most, and only a higher one for 25. It found one for 1 of the 2 that had none.", "In 14 random cases with no spin in the narrower cells, VASP's r²SCAN+rVV10 gave the saddles' heights over their two ends within 0.008 eV of this program's on average (1.0% of their mean size), and 0.04 eV at worst."], "search": "The learned potential PET-MAD relaxed 112 starts, and then 64 changes to the lowest. The starts brought the free molecule down onto the layer, so a lower form may lie behind a barrier. Another learned potential relaxed the lowest again, with more starts. DFT relaxed 5 of the proposed structures.", "reaction": "Si3H8(g) → Si3H8*", "its_energy_eV": {"covered": {"rev-vdW-DF2": -0.79, "r²SCAN+rVV10": -0.74, "optB88-vdW": -0.87, "RPBE": 0.48, "range": "1.35 eV, 188% of their mean size (0.13 eV without RPBE)", "signs": "differ, but only by RPBE's"}, "clean": {"rev-vdW-DF2": -0.54, "r²SCAN+rVV10": -0.52, "optB88-vdW": -0.64, "RPBE": 0.28}}, "rise_from_the_clean_face_eV": {"rev-vdW-DF2": -0.24, "r²SCAN+rVV10": -0.22, "optB88-vdW": -0.23, "RPBE": 0.21, "range": "0.45 eV, 200% of their mean size (0.02 eV without RPBE)", "signs": "differ, but only by RPBE's"}, "in_rev-vdW-DF2": {"bonded": "no bond to the slab", "bonded_on_the_clean_face": "no bond to the slab", "bonds_to_the_slab_Å": "none, and the nearest contact is 2.70 Å", "own_bonds_Å": {"Si1–H2": 1.5, "Si1–H3": 1.5, "Si1–H4": 1.49, "Si1–Si5": 2.35, "Si5–H6": 1.5, "Si5–H7": 1.5, "Si5–Si8": 2.35, "Si8–H9": 1.5, "Si8–H10": 1.51, "Si8–H11": 1.49}, "bader_charge_e": -0.06, "bader_charges_e": {"Si1": 1.91, "Si5": 1.28, "Si8": 1.91}, "work_function_eV": {"the_layer_alone": 4.85, "with_it": 4.69}, "wavenumbers_cm-1": "43 48 59 59 73 111 116 155 188 338 381 414 422 441 542 569 645 660 812 828 878 881 889 893 901 2040 2075 2111 2118 2128 2137 2149 2159", "structure_Å": "Si1 0.00 0.00 3.31; H2 -0.28 0.10 1.84; H3 -0.88 0.99 4.01; H4 1.43 0.36 3.55; Si5 -0.65 -2.10 4.14; H6 -0.66 -2.00 5.64; H7 0.28 -3.21 3.76; Si8 -2.85 -2.43 3.41; H9 -3.62 -1.20 3.81; H10 -2.92 -2.52 1.90; H11 -3.51 -3.64 3.98"}, "run_times": ["a search for a fragment's layers with the learned potential PET-MAD (113 atoms): 3,032 s on 16 vCPUs (AMD EPYC).", "anneals by molecular dynamics, and relaxations with a learned potential, and not DFT (96 atoms): 96 s on one shared H100.", "relaxations with a learned potential, and not DFT, 2 runs (96 to 107 atoms): 2 to 32 s each on one shared H100.", "rev-vdW-DF2 relaxation of a slab in our DFT code, 9 runs (96 to 107 atoms): 116 to 434 s each on 16 vCPUs (AMD EPYC, Intel Xeon).", "rev-vdW-DF2 single point on a slab in our DFT code, with a search for lower electronic states, 4 runs (96 to 107 atoms): 27 to 503 s each on 16 vCPUs (AMD EPYC).", "a search for a fragment's poses with the learned potential PET-MAD (107 atoms): 990 s on 16 vCPUs (AMD EPYC).", "r²SCAN+rVV10 single point on a slab in our DFT code, with a search for lower electronic states, 2 runs (96 to 107 atoms): 176 to 191 s each on 16 vCPUs (AMD EPYC).", "optB88-vdW single point on a slab in our DFT code, with a search for lower electronic states, 2 runs (96 to 107 atoms): 40 to 65 s each on 16 vCPUs (AMD EPYC, Intel Xeon).", "RPBE single point on a slab in our DFT code, with a search for lower electronic states, 2 runs (96 to 107 atoms): 35 to 36 s each on 16 vCPUs (AMD EPYC).", "rev-vdW-DF2 force constants of an adsorbate by finite differences in our DFT code, 2 runs (107 atoms): 494 to 523 s each on 16 vCPUs (AMD EPYC)."]}